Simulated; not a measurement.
{"formula": "La2Y3Ru2", "space_group": "C2/m", "property": "optical response and colour of a metal", "method": {"name": "r²SCAN", "program": "dft", "known_error": "In our tests on 21 metals, its reflectance near 633 nm missed the measured one by 4 percentage points in the median, but by 19 to 28 in copper, TiN and AuAl₂, and in an earlier test by 38 in VN."}, "notes": ["The spectrum is that of independent particles, without local fields or spin–orbit coupling. The free electrons' damping isn't calculated, but taken as 0.1 eV. The transitions between bands are smeared by 0.1 eV, and their lifetimes, which would smooth peaks and dips, are left out.", "A reflectance is a flat surface's at normal incidence, and the colour is that of its mirror reflection in daylight. They and ε are means over polarisations. The film is free-standing and has that mean ε, and the sunlight is AM1.5G. The sphere is far smaller than the wavelength, and a value for a range is a mean over photon energy.", "r²SCAN misplaces the f levels of La, so the transitions from or to them are unreliable.", "The lowest plasmon is taken as the first energy at which ε₁ rises through zero with an ε₂ under 2, or under 5 if that zero is sharp. The strongest peak of energy loss can lie far higher. Over 8 eV ε₁ often grazes zero, so the plasmon can be many eV wide, and another zero could have counted. Its energy hasn't been tested against measurement."], "values": {"unscreened_plasma_energy_of_free_electrons_eV": 2.36, "least_unscreened_plasma_energy_over_polarisations_eV": 1.84, "polarisation_of_plasmon_and_onset": "in the direction in which the crystal conducts best", "lowest_plasmon_eV": 11.29, "interband_onset_eV": null, "reflectance_percent": {"450 nm": 54, "550 nm": 56, "633 nm": 54, "650 nm": 54}, "permittivity_at_633_nm": {"ε1": 1.1, "ε2": 21}, "interband_ε2": {"0.5 eV": 67, "0.75 eV": 52, "1 eV": 40, "1.25 eV": 32, "1.5 eV": 25, "2 eV": 21, "3 eV": 15, "5 eV": 5.6}, "colour_CIELAB": {"L*": 79, "a*": -1, "b*": 1, "C*": 1}, "sunlight_absorbed_by_an_opaque_piece_percent": 42, "daylight_through_a_10_nm_film_percent": 22, "width_of_hyperbolic_range_eV": 0.0, "absorption_of_a_small_sphere_in_water_um2_per_um3": {"400 to 700 nm": 15, "700 to 1350 nm": 5.3}, "mean_interband_ε2_from_800_to_2500_nm": 42}, "structure": {"cell": {"a": 12.367, "b": 3.853, "c": 9.124, "beta": 115.32}, "sites": [["La", "4i", 0.3267, 0, 0.2031], ["Y", "2a", 0, 0, 0], ["Y", "4i", 0.1206, 0, 0.416], ["Ru", "4i", 0.3139, 0, 0.7633]], "relaxed_in": "r²SCAN", "starting_structure": "a calculated one from the Alexandria database"}, "ground_state": {"method": "r²SCAN", "program": "dft", "energy_above_hull_meV_per_atom": 25, "magnetic_order": "none"}, "notes_on_the_results": {"notes": ["The free electrons' plasma energy is 2.36 eV (2.7 along b, 2.5 along c and 1.8 perpendicular to the bc plane). The plasmon is given for light polarised in the direction in which the crystal conducts best. That polarisation's ε₁ first rises through zero at 0.32 eV, but with an ε₂ of 122 that is too damped to count as a plasmon. The lowest zero that is sharp, or has little loss, is the plasmon at 11.29 eV.", "For light polarised in the direction in which the crystal conducts best, the ε₂ of the transitions between bands is already over 1 at 0.3 eV, the lowest energy that is looked at, so no onset is given. A clear window, in which it stays under 1 just above the plasmon, is looked for only where the plasmon lies under 5 eV.", "At 633 nm, by axis, ε is −2.7 + 24i along b, 0.19 + 19i at 48° from a and 5.8 + 20i at 23° from c. Depending on the polarisation, the reflectance runs from 51 to 59%, a contrast of 8 points.", "The absorption of a small sphere of it in water has no strong, clear peak between 0.5 and 5 eV, but rises to 97 μm² per μm³ by 5 eV. The sphere's plasmon needs ε₁ near −3.5 and a small ε₂.", "From 1.48 eV to 2.49 eV, ε₁ is negative for one polarisation and positive for another, and that is the widest of several such stretches. But to count as hyperbolic it has to be larger in size than ε₂ in both, and no such range is 0.05 eV wide. Within that stretch it comes nearest at 2.14 eV, where ε is −4.9 + 22i along b and 4.8 + 21i at 5° from c."]}, "run_times": {"this_property": ["r²SCAN single point with independent-particle optics (7 atoms, 300 k-points, 103 empty bands, k·p interpolation between the k-points): 41 min on 4 vCPUs (AMD EPYC)."]}}